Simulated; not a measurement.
{"formula": "LaCoGe", "space_group": "Pnma", "property": "electric field gradients and quadrupole couplings", "method": {"name": "r²SCAN", "program": "dft", "known_error": "In our tests on 74 crystals, none a known magnet or with a U, 83 quadrupole couplings lay typically 10% from the measured ones, but small ones can be far off, and in four salts with nearly degenerate d orbitals Fe's Mössbauer splittings were mostly 1.6 to 3 times too large."}, "notes": ["The gradients are for atoms at rest. Vzz is the tensor's principal value of largest size. A coupling is the size of eQVzz/h, for the isotope's tabulated quadrupole moment Q (Stone, IAEA, INDC(NDS)-0833, 2021).", "The gradients are those of the magnetic state, whose order, uneven filling of the orbitals or slight distortion can give a site a gradient or an asymmetry that the structure's symmetry forbids. Where it makes a site's atoms differ, the largest is given. An NQR line leaves out the hyperfine field of that order, which would split it.", "The remaining notes are on the crystal's structure and ground state.", "r²SCAN puts the magnetic metals Cr, Fe and Co too low in energy beside many of their compounds, so one that has been made can seem unstable, most of all where that element is among its competing phases.", "r²SCAN can give a metal moments that are too large, or that the real one lacks, and can choose the wrong order."], "caution": "Some of these results are doubtful; see the notes after them.", "values": {"sites": {"La": {"Vzz_1e21_V_per_m2": -12.5, "asymmetry": 0.85, "isotope": "139La", "quadrupole_coupling_size_MHz": 62.2, "highest_NQR_line_MHz": 12.3}, "Co": {"Vzz_1e21_V_per_m2": 4.42, "asymmetry": 0.51, "Vzz_axis": "at 27° to its shortest bond (to Ge)", "isotope": "59Co", "quadrupole_coupling_size_MHz": 44.9, "highest_NQR_line_MHz": 9.35}, "Ge": {"Vzz_1e21_V_per_m2": 2.35, "asymmetry": 0.8, "isotope": "73Ge", "quadrupole_coupling_size_MHz": 11.2, "highest_NQR_line_MHz": 1.76}}}, "structure": {"cell": {"a": 7.618, "b": 4.547, "c": 6.814}, "sites": [["La", "4c", 0.0329, 0.25, 0.1807], ["Co", "4c", 0.3575, 0.25, 0.926], ["Ge", "4c", 0.1846, 0.25, 0.6123]], "relaxed_in": "r²SCAN", "starting_structure": "a calculated one from the Alexandria database"}, "ground_state": {"method": "r²SCAN", "program": "dft", "energy_above_hull_meV_per_atom": 107, "magnetic_order": "antiferromagnetic"}, "notes_on_the_results": {"notes": ["By Löwdin's projections, Co's d orbitals hold 7.79 electrons, and dxy + dx²−y² − (dxz + dyz)/2 − dz² is +0.17, with z along the axis of Vzz. These counts move charge from anions to cations, so they compare only between sites with like neighbours, and to about 0.03 electron. A positive imbalance makes Vzz more positive, but uneven p orbitals, which aren't counted, often outweigh it.", "At La and Ge, a coarser mesh of k-points may change the gradient by up to a quarter, or by 0.04 × 10²¹ V/m² where it is small.", "Where the asymmetry is near 1, Vzz's sign and axis say little.", "The remaining notes are on the crystal's structure and ground state.", "Another structure of this formula, a measured one (COD 1528194) in space group P4/nmm, lies 71 meV per atom below the crystal."]}, "run_times": {"this_property": ["r²SCAN single point with electric field gradients, 2 runs (12 atoms, spin-polarised): 1.9 min (400 k-points) and 3.6 min (784 k-points) on 16 vCPUs (Intel Xeon).", "r²SCAN single point (12 atoms, 400 k-points, spin-polarised): 86 s on 16 vCPUs (Intel Xeon).", "Together these used 1.8 vCPU-hours."]}}